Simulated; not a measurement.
{"formula": "LuUO4", "space_group": "R-3m", "property": "altermagnetism and spin splitting", "method": {"name": "r²SCAN+U (U = 1 eV on uranium)", "program": "dft", "known_error": "Its classing of a given order agreed with a second analysis for all 137 antiferromagnets in our tests, so it is as sure as the calculated order and structure."}, "notes": ["The values leave out spin–orbit coupling.", "The remaining notes are on the crystal's structure and ground state.", "The moments on uranium are the spins alone, without the orbital moment, which opposes the spin and is usually as large or larger. The real moments on uranium, and their order, may be quite different, or they may vanish.", "An order of f orbitals can distort a crystal far more here than it really does.", "In our tests on UO₂, CeO₂ and CeF₃, the gap in r²SCAN+U was about 1 to 3 eV too narrow (against the measured gaps in Chen and Kaltsoyannis, J. Phys. Chem. C 126, 11426, 2022; Lukens et al., Chemical Science, 2023; and Itoh et al., Journal of Luminescence, 2009).", "With spin–orbit coupling a gap in r²SCAN+U is usually too narrow, so it needn't be nearer the real one than the gap without.", "r²SCAN+U can choose the wrong magnetic order, or give one to a crystal that really has none."], "caution": "The crystal's structure or ground state is in some doubt; see the notes after the results.", "values": {"is_altermagnet": false, "largest_spin_moment_within_a_sphere_μB": 0.86}, "structure": {"cell": {"a": 3.846, "c": 17.599}, "sites": [["Lu", "3a", 0, 0, 0], ["U", "3b", 0, 0, 0.5], ["O", "6c", 0, 0, 0.13], ["O", "6c", 0, 0, 0.379]], "relaxed_in": "r²SCAN+U (U = 1 eV on uranium)", "starting_structure": "a calculated one from the Alexandria database"}, "ground_state": {"method": "r²SCAN+U", "program": "dft", "energy_above_hull_meV_per_atom": 33, "magnetic_order": "antiferromagnetic"}, "notes_on_the_results": {"notes": ["In the calculated order, spins are opposed in 2/3 of the U–U pairs at 3.85 Å. The real crystal's pattern can be another.", "It isn't an altermagnet, since a translation takes one spin's atoms to the other's, which makes the two spins' bands the same at every k-point. None of the orders that were searched is one.", "The remaining notes are on the crystal's structure and ground state.", "The crystal lies 33 meV per atom above another structure of this formula, one from our own calculations in space group I4/mcm.", "An order of the f orbitals strains the crystal by up to 1.7% and shifts atoms by up to 0.01 Å, which is averaged out in the structure that is given."]}}